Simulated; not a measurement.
{"formula": "CsSnH", "space_group": "P2_1/m", "property": "electric field gradients and quadrupole couplings", "method": {"name": "r²SCAN+rVV10", "program": "dft", "known_error": "In our tests on 74 crystals, 83 quadrupole couplings of various elements lay typically 10% from the measured ones, and within 25% four times in five, though small ones can be far off."}, "notes": ["The gradients are for atoms at rest. Vzz is the tensor's principal value of largest size. A coupling is the size of eQVzz/h, for the isotope's tabulated quadrupole moment Q (Stone, IAEA, INDC(NDS)-0833, 2021).", "Spin–orbit coupling is left out, which can move the gradients at and beside Sn. In our tests it moved some heavy elements' by next to nothing, and Bi's in Bi₂Se₃ by over half.", "Our tests had no ²H."], "caution": "The crystal's structure or ground state is in some doubt; see the notes after the results.", "values": {"sites": {"Cs": {"Vzz_1e21_V_per_m2": -3.02, "asymmetry": 0.65, "Vzz_axis": "towards a neighbouring H", "isotope": "133Cs", "quadrupole_coupling_size_MHz": 0.251, "highest_NQR_line_MHz": 0.051}, "Sn": {"Vzz_1e21_V_per_m2": -13.1, "asymmetry": 0.52}, "H": {"Vzz_1e21_V_per_m2": 0.76, "asymmetry": 0.04, "isotope": "2H", "quadrupole_coupling_size_MHz": 0.052, "highest_NQR_line_MHz": 0.04}}}, "structure": {"cell": {"a": 5.77, "b": 4.695, "c": 7.81, "beta": 110.78}, "sites": [["Cs", "2e", 0.1602, 0.25, 0.2959], ["Sn", "2e", 0.421, 0.25, 0.8743], ["H", "2e", 0.1212, 0.25, 0.8979]], "relaxed_in": "r²SCAN+rVV10", "starting_structure": "a guess, made by putting other elements into another crystal's structure, and relaxing or resizing it with learned potentials"}, "ground_state": {"method": "r²SCAN+rVV10", "program": "dft", "energy_above_hull_meV_per_atom": 0, "magnetic_order": "none"}, "notes_on_the_results": {"notes": ["The remaining notes are on the crystal's structure and ground state.", "At its size, the gap in r²SCAN+rVV10 is typically 20 to 40% too narrow, by our tests, and can be under half the real one."]}, "run_times": {"this_property": ["r²SCAN+rVV10 single point with electric field gradients (6 atoms, 210 k-points): 14 s on 4 vCPUs (Intel Xeon)."]}}